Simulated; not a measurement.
{"material": "amorphous Ti₀.₈Mg₀.₂O₁.₅₄N₀.₁₇ on 4H-SiC", "family": "amorphous insulators on GaN and silicon carbide", "design": {"channel": "4H-SiC", "host": "Ti", "guest": "Mg", "share": 0.2, "nitrogen": 0.1}, "what": "one cell of amorphous Ti₀.₈Mg₀.₂O₁.₅₄N₀.₁₇", "formula": "Mg8Ti32N6O63", "method": "Quenched from the melt with the learned potential PET-MAD, which also gave the vibrations, and relaxed with its cell in r²SCAN (our DFT code). The gap with vibrations is from one snapshot, so its difference from the gap at rest is noisy. A gap is at Γ. It passes over one filled level for every 20 anions, and up to as many empty ones that are spread over fewer than ten atoms. The optical permittivity is from r²SCAN in VASP.", "check_against_measurements": {"summary": "Barriers for holes were compared with 18 photoemission values from three groups, mostly of simple oxides on GaN. A change of insulator within one group's values was 0.63 eV off, against 1.03 eV for predicting no change, but among the metal oxides alone it was hardly better than predicting no change. Barriers for electrons failed the same check (1.6 eV off, no better than no change), and oxynitrides, the interface's own dipole and the other properties are unchecked.", "properties": {"barrier for holes": {"bar": "missed, with an error in a change of 0.63 eV, where 0.5 was allowed and predicting no change gives 1.03", "least_change_taken_as_resolved": "0.65 eV"}}, "failed": {"barrier for electrons": "an error in a change of 1.63 eV, against a bar of 0.50 and 1.60 for predicting no change"}}, "known_limit": "Against 12 measured cases on GaN and SiC, ten of this method's conduction edges were within about 0.8 eV, as often high as low. MgO's was about 3 eV too low, and that of an oxide of Al and Ti 1.5 eV too high. So a change in the barrier for electrons between insulators was no better than predicting none.", "caveats": ["By our own rule, a cell is partly crystallised if its cations' strongest Bragg peak is over half a perfect crystal's. Glassy ones have 0.15 to 0.4 of it, and some lie between.", "The hybrid's gaps of these glasses can miss those of real films by about 2 eV either way. Silica's is 9.9 eV against a measured 8.9 (Afanas'ev and Stesmans, 2000), and MgO's barriers on GaN are 2.3 eV for holes and 0.1 for electrons, against a measured 1.2 and 2.8 (Supardan and colleagues, 2019)."], "quench_ps": 13.8, "partly_crystallised": false, "gap_ev": {"r2scan": 2.786, "hse06": 3.82, "dielectric_dependent_pbe0": 4.149, "dielectric_dependent_pbe0_with_vibrations": 3.938}, "cations": {"Mg": {"anions_around": 5.0, "median_bond_angstrom": 2.053}, "Ti": {"anions_around": 5.188, "median_bond_angstrom": 1.919}}, "largest_force_left_ev_angstrom": 0.057, "structure_from_learned_potential": {"lattice_angstrom": [[11.1, 0.0, 0.0], [0.0, 11.1, 0.0], [0.0, 0.0, 11.1]], "sites_fractional": [["Ti", 0.0954, 0.4181, 0.0609], ["O", 0.8196, 0.0214, 0.6027], ["N", 0.9401, 0.3045, 0.0347], ["Ti", 0.1857, 0.7674, 0.2415], ["Ti", 0.3992, 0.0616, 0.8465], ["Ti", 0.8751, 0.8659, 0.655], ["O", 0.9215, 0.8794, 0.1121], ["Ti", 0.6206, 0.4852, 0.5719], ["Ti", 0.4183, 0.372, 0.7867], ["O", 0.3287, 0.7487, 0.6362], ["Mg", 0.6465, 0.028, 0.6662], ["N", 0.6652, 0.4205, 0.429], ["O", 0.9175, 0.65, 0.3252], ["Ti", 0.7098, 0.6675, 0.9707], ["Ti", 0.3346, 0.5557, 0.0419], ["Ti", 0.6512, 0.1134, 0.1728], ["Ti", 0.6414, 0.7656, 0.6881], ["O", 0.0045, 0.5258, 0.1467], ["Ti", 0.5288, 0.8993, 0.0758], ["O", 0.4833, 0.4166, 0.6327], ["O", 0.1559, 0.6229, 0.331], ["O", 0.6556, 0.4252, 0.1739], ["O", 0.9216, 0.3616, 0.2827], ["Ti", 0.322, 0.2562, 0.0983], ["O", 0.5759, 0.3661, 0.8501], ["O", 0.0711, 0.8709, 0.3044], ["Mg", 0.8296, 0.4444, 0.1205], ["O", 0.9715, 0.847, 0.7867], ["O", 0.4507, 0.0223, 0.4598], ["O", 0.118, 0.7459, 0.1024], ["N", 0.5896, 0.7459, 0.0888], ["O", 0.0406, 0.0817, 0.1561], ["O", 0.4689, 0.303, 0.1599], ["O", 0.1383, 0.3304, 0.6538], ["Ti", 0.9247, 0.9741, 0.2485], ["O", 0.3168, 0.0005, 0.7111], ["O", 0.1769, 0.3966, 0.3553], ["O", 0.9326, 0.3843, 0.8015], ["O", 0.3244, 0.5504, 0.4757], ["Ti", 0.5169, 0.1694, 0.4617], ["O", 0.4204, 0.3105, 0.4075], ["O", 0.5459, 0.6375, 0.5876], ["N", 0.9951, 0.0749, 0.3952], ["Ti", 0.1888, 0.182, 0.6843], ["Ti", 0.9384, 0.121, 0.5468], ["O", 0.5302, 0.8845, 0.6297], ["O", 0.294, 0.1626, 0.2568], ["Ti", 0.2633, 0.2578, 0.3886], ["O", 0.6452, 0.2203, 0.0441], ["Mg", 0.8345, 0.3611, 0.4381], ["O", 0.2877, 0.695, 0.9413], ["O", 0.096, 0.1795, 0.8422], ["Mg", 0.9306, 0.6995, 0.1345], ["O", 0.9052, 0.2752, 0.5703], ["O", 0.171, 0.4986, 0.949], ["Ti", 0.8015, 0.7425, 0.4101], ["O", 0.3833, 0.3685, 0.9633], ["O", 0.2617, 0.9041, 0.4441], ["O", 0.7766, 0.2296, 0.8246], ["O", 0.0775, 0.0645, 0.6218], ["O", 0.8485, 0.7449, 0.9551], ["O", 0.1266, 0.9308, 0.954], ["Ti", 0.2521, 0.8414, 0.0091], ["O", 0.6057, 0.178, 0.5857], ["O", 0.2972, 0.8816, 0.1687], ["O", 0.629, 0.6743, 0.8264], ["O", 0.6101, 0.196, 0.3226], ["O", 0.6605, 0.6877, 0.3448], ["Ti", 0.5577, 0.3744, 0.0287], ["Ti", 0.612, 0.6209, 0.2034], ["Ti", 0.9471, 0.9012, 0.94], ["Ti", 0.3856, 0.5944, 0.6149], ["O", 0.0695, 0.5668, 0.6973], ["O", 0.7263, 0.8899, 0.759], ["Mg", 0.1894, 0.6093, 0.8129], ["Ti", 0.0937, 0.9463, 0.4577], ["O", 0.6599, 0.9857, 0.0404], ["Mg", 0.3601, 0.9946, 0.3027], ["O", 0.5159, 0.9977, 0.2092], ["Ti", 0.7539, 0.3942, 0.8159], ["O", 0.4757, 0.5216, 0.2924], ["O", 0.2555, 0.1719, 0.5227], ["O", 0.768, 0.6144, 0.1386], ["Mg", 0.139, 0.1028, 0.0054], ["Ti", 0.3707, 0.9047, 0.5849], ["O", 0.3241, 0.6487, 0.1847], ["Ti", 0.0174, 0.515, 0.3365], ["O", 0.8135, 0.8871, 0.3417], ["N", 0.8157, 0.1131, 0.207], ["O", 0.2637, 0.4405, 0.1509], ["O", 0.5522, 0.077, 0.8204], ["O", 0.9928, 0.8462, 0.5327], ["O", 0.4021, 0.9153, 0.9496], ["O", 0.1557, 0.2634, 0.0886], ["Ti", 0.9482, 0.2129, 0.1856], ["O", 0.3445, 0.2233, 0.7654], ["O", 0.7453, 0.4864, 0.9532], ["O", 0.9658, 0.4835, 0.487], ["Ti", 0.5606, 0.3755, 0.307], ["Ti", 0.0071, 0.434, 0.6508], ["Mg", 0.7062, 0.0975, 0.9159], ["O", 0.4997, 0.5393, 0.0457], ["O", 0.3251, 0.1294, 0.992], ["O", 0.8922, 0.0542, 0.9212], ["Ti", 0.9409, 0.2287, 0.8829], ["O", 0.7497, 0.4684, 0.6713], ["N", 0.7752, 0.7425, 0.5828], ["O", 0.3346, 0.518, 0.7619], ["Ti", 0.3005, 0.5254, 0.312]]}, "structure_after_r2scan": {"lattice_angstrom": [[11.021, 0.109, 0.041], [0.109, 11.148, -0.078], [0.041, -0.078, 11.103]], "sites_fractional": [["Ti", 0.0914, 0.4154, 0.061], ["O", 0.8232, 0.017, 0.6074], ["N", 0.9377, 0.3021, 0.0347], ["Ti", 0.1837, 0.7646, 0.2336], ["Ti", 0.3996, 0.0657, 0.8454], ["Ti", 0.88, 0.8616, 0.6574], ["O", 0.919, 0.8794, 0.1133], ["Ti", 0.6241, 0.4848, 0.5761], ["Ti", 0.4188, 0.375, 0.7855], ["O", 0.3323, 0.7566, 0.6315], ["Mg", 0.6485, 0.0266, 0.6648], ["N", 0.6663, 0.423, 0.4298], ["O", 0.9094, 0.6489, 0.3249], ["Ti", 0.7098, 0.6645, 0.9688], ["Ti", 0.3337, 0.5513, 0.0407], ["Ti", 0.6512, 0.1151, 0.1707], ["Ti", 0.6447, 0.7666, 0.688], ["O", 0.9997, 0.5254, 0.1457], ["Ti", 0.5315, 0.9039, 0.0702], ["O", 0.4882, 0.414, 0.6339], ["O", 0.1511, 0.6241, 0.3283], ["O", 0.6557, 0.4215, 0.1741], ["O", 0.9253, 0.3604, 0.2808], ["Ti", 0.3203, 0.2599, 0.1027], ["O", 0.5766, 0.3647, 0.8509], ["O", 0.0692, 0.868, 0.305], ["Mg", 0.8271, 0.4435, 0.1207], ["O", 0.9731, 0.8384, 0.7914], ["O", 0.456, 0.022, 0.4551], ["O", 0.1136, 0.7418, 0.0976], ["N", 0.5851, 0.7481, 0.0845], ["O", 0.0435, 0.0771, 0.1593], ["O", 0.4688, 0.3018, 0.1606], ["O", 0.1328, 0.3328, 0.6547], ["Ti", 0.9225, 0.9752, 0.2517], ["O", 0.3199, 0.0061, 0.7089], ["O", 0.1769, 0.4006, 0.3574], ["O", 0.9335, 0.3787, 0.8049], ["O", 0.3237, 0.5545, 0.4772], ["Ti", 0.5171, 0.1694, 0.4607], ["O", 0.4211, 0.3148, 0.4078], ["O", 0.5478, 0.6369, 0.589], ["N", 0.9922, 0.0721, 0.3978], ["Ti", 0.19, 0.1866, 0.6846], ["Ti", 0.9377, 0.1199, 0.5513], ["O", 0.5358, 0.8864, 0.6256], ["O", 0.2952, 0.1659, 0.2601], ["Ti", 0.2653, 0.2621, 0.3924], ["O", 0.6479, 0.2197, 0.0418], ["Mg", 0.8369, 0.3581, 0.435], ["O", 0.2878, 0.6897, 0.9402], ["O", 0.1012, 0.1787, 0.8456], ["Mg", 0.9239, 0.6994, 0.1347], ["O", 0.9006, 0.2744, 0.5697], ["O", 0.169, 0.4932, 0.9494], ["Ti", 0.7894, 0.7433, 0.4051], ["O", 0.3835, 0.3731, 0.9645], ["O", 0.2652, 0.9116, 0.4422], ["O", 0.7791, 0.2248, 0.821], ["O", 0.0809, 0.0712, 0.6224], ["O", 0.8493, 0.7391, 0.959], ["O", 0.129, 0.9303, 0.9544], ["Ti", 0.257, 0.8398, 0.0045], ["O", 0.6063, 0.175, 0.5845], ["O", 0.295, 0.8801, 0.1652], ["O", 0.632, 0.672, 0.8238], ["O", 0.6108, 0.198, 0.3216], ["O", 0.6458, 0.6968, 0.3415], ["Ti", 0.558, 0.3727, 0.0288], ["Ti", 0.6036, 0.624, 0.1998], ["Ti", 0.9494, 0.8983, 0.9438], ["Ti", 0.3851, 0.6011, 0.6158], ["O", 0.0569, 0.5658, 0.7024], ["O", 0.728, 0.8882, 0.7615], ["Mg", 0.18, 0.6034, 0.8166], ["Ti", 0.0956, 0.9438, 0.4557], ["O", 0.6651, 0.9861, 0.0389], ["Mg", 0.3602, 0.9959, 0.2999], ["O", 0.5147, 0.0016, 0.204], ["Ti", 0.7553, 0.3902, 0.8156], ["O", 0.473, 0.5217, 0.2919], ["O", 0.2639, 0.1766, 0.5262], ["O", 0.7613, 0.6129, 0.1386], ["Mg", 0.1422, 0.1015, 0.0085], ["Ti", 0.3758, 0.9102, 0.5811], ["O", 0.3229, 0.6475, 0.1842], ["Ti", 0.0152, 0.5155, 0.3367], ["O", 0.8116, 0.8881, 0.3444], ["N", 0.8164, 0.1145, 0.2071], ["O", 0.2621, 0.4404, 0.151], ["O", 0.5541, 0.0762, 0.8209], ["O", 0.0056, 0.8473, 0.5426], ["O", 0.4017, 0.9176, 0.9464], ["O", 0.1515, 0.2618, 0.0986], ["Ti", 0.9514, 0.2113, 0.1836], ["O", 0.3464, 0.2277, 0.7668], ["O", 0.7458, 0.4831, 0.9533], ["O", 0.963, 0.4819, 0.4858], ["Ti", 0.5617, 0.3776, 0.3081], ["Ti", 0.9964, 0.4346, 0.6517], ["Mg", 0.7093, 0.096, 0.9143], ["O", 0.5019, 0.5385, 0.0489], ["O", 0.3271, 0.1344, 0.9929], ["O", 0.8968, 0.052, 0.9222], ["Ti", 0.9425, 0.2249, 0.8827], ["O", 0.7581, 0.466, 0.6714], ["N", 0.7786, 0.743, 0.5798], ["O", 0.3319, 0.5216, 0.7583], ["Ti", 0.2978, 0.5269, 0.314]]}, "run_times": ["r²SCAN and HSE06 on the channel's crystal in our DFT code (8 atoms): 8 s on 16 vCPUs (Intel Xeon).", "melt, quench and vibrations of the glass with PET-MAD, 6 runs (109 atoms): 1,900 to 3,151 s each on 4 vCPUs (AMD EPYC).", "r²SCAN relaxation of the glass in our DFT code, 6 runs (109 atoms): 133 to 521 s each on 16 vCPUs (AMD EPYC, Intel Xeon).", "levels of the glass in our DFT code, once with HSE06 and twice with dielectric-dependent PBE0, 6 runs (109 atoms): 459 to 839 s each on 16 vCPUs (AMD EPYC, Intel Xeon).", "melt and quench of the insulator on the channel with PET-MAD, 10 runs (288 atoms): 642 to 1,975 s each on 16 vCPUs (AMD EPYC, Intel Xeon).", "r²SCAN relaxation of the stack in our DFT code, 10 runs (384 atoms): 192 to 685 s each on 16 vCPUs (AMD EPYC, Intel Xeon)."]}